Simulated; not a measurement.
{"material": "amorphous SiO₂/largely crystalline HfO₂ with an oxide layer of 75% La and 25% Mg", "family": "dipole layers between amorphous silica and largely crystalline hafnia", "design": {"dopant": "La", "codopant": "Mg", "share": 25}, "added_cations_1e14_per_cm2": {"La": 5.44, "Mg": 1.81}, "method": "Learned potentials made this structure. NEP89 quenched the two films, and PET-MAD relaxed them, and then, with every mass set to 25 u, melted the middle of the stack at 5000 K, held it at 3200 K for 4.5 ps, cooled it to 1400 K in 9 ps and then to 100 K, and relaxed it. r²SCAN at 500 eV (PAW, Γ point, dipole correction) then relaxed it for up to 12 steps, towards 0.12 eV/Å. Atoms tagged 0 stayed where the potentials put them, and those tagged 2 moved as one body. The undoped stacks' and crystalline oxides' values were calculated beforehand in the DFT code, with the same PAW files. A threshold shift is the vacuum step of a blank, which is the same stack with a layer of HfO₂, less this stack's.", "check_against_measurements": "This method missed its check: for six elements, differences between mean shifts were 0.32 V off, where 0.25 was allowed and predicting no change gives 0.44. That supports a large change's direction, and not its size. The other quantities are unchecked.", "limits": "There is no silicon channel, gate metal or fixed charge, and the layer was put at the interface by hand. The potentials have no explicit long-range electrostatics. PET-MAD's energies favour large dipoles more than r²SCAN's do, so it probably exaggerates differences between layers. The slab's free faces can set its gap. The melt's height is fixed by an assumed volume for each oxide, which the added thickness mostly repeats.", "note": "This is one small glass. Its step scatters from glass to glass by 0.6 to 1.2 V, depending on the layer, so only the mean of many is a prediction. A state's shares are as the DFT code divides it among the atoms, and another division would give other shares.", "zero_of_the_shifts": "The blank only adds HfO₂ to HfO₂, which should shift nothing, yet its vacuum step lies 0.26 ± 0.05 V from that of the stack with no layer, for an unknown cause. So the zero of these shifts is unsure by about that much, and those from the blank were mostly more negative than the measured ones.", "threshold_shift_of_all_cells_V": {"mean": -0.544, "standard_error": 0.069, "cells": 126, "mean_from_the_stack_with_no_layer": -0.279}, "r2SCAN": {"vacuum_step_hafnia_less_silica_eV": -1.083, "slab_gap_eV": 4.507, "highest_filled_state_shares": {"O": 0.95, "Si": 0.0, "Hf": 0.04, "La": 0.0, "Mg": 0.0}, "lowest_empty_state_shares": {"O": 0.43, "Si": 0.01, "Hf": 0.41, "La": 0.13, "Mg": 0.01}, "threshold_shift_V": -0.212, "largest_force_left_eV_per_angstrom": 0.524, "dopants": {"La": {"effective_coordination_number": 5.01, "oxygen_bond_angstrom": 2.425, "share_of_its_oxygens_on_Si": 0.75, "share_of_its_oxygens_on_Hf": 0.32}, "Mg": {"effective_coordination_number": 4.64, "oxygen_bond_angstrom": 2.045, "share_of_its_oxygens_on_Si": 0.3, "share_of_its_oxygens_on_Hf": 0.6}}, "Si_O_Si_bridges": 40, "oxygens_on_one_Si": 16, "O_O_bonds": 0}, "structure_from_the_learned_potentials": {"cell_angstrom": [10.5, 10.5, 29.0], "elements": "O O Si O O O O Si O O O Si O O O Si O Si Si O O O O O O O Si O Si Si O O O Si O O Si O Si O Si O O O O Si O O Si O Si O O O O Si O O Si O O Si Si O O Si Si O Si Si O O O O Hf O O O O O O O O O Hf Hf O Hf Hf O O Hf O Hf O O O Hf O Hf Hf O O O O O O Hf Hf O O O Hf Hf O O Hf O Hf O O Hf O O O Hf O O O O Hf Hf O Hf O O O Hf O O O O Hf Hf La O O O Mg O O La La O O O La La La O O O Mg", "tags": "1000100110000110010010110010011010101111100110011111001110000100111100112212111222122212111221121121212122212211121212112222122111122211211121211111111111111111111", "positions_angstrom": [[6.383, 9.38, 9.709], [10.329, 9.98, 5.414], [3.38, 1.358, 6.117], [6.757, 5.049, 8.311], [0.458, 6.879, 11.336], [6.169, 8.656, 5.614], [4.841, 9.188, 7.796], [3.625, 8.638, 11.832], [6.085, 5.636, 13.049], [3.032, 5.545, 5.189], [8.821, 7.913, 5.49], [7.364, 7.682, 6.157], [7.902, 3.769, 6.342], [8.377, 8.075, 10.481], [4.682, 0.814, 9.797], [0.332, 0.782, 6.232], [10.494, 8.426, 7.522], [4.861, 2.006, 8.596], [10.331, 9.633, 8.611], [9.469, 2.91, 8.338], [9.002, 4.96, 10.068], [4.723, 3.605, 8.938], [5.488, 5.7, 10.489], [6.339, 1.712, 8.074], [10.488, 4.592, 6.634], [1.016, 7.548, 5.223], [10.045, 3.883, 9.61], [3.54, 8.05, 5.851], [9.413, 3.357, 6.777], [4.851, 5.744, 11.972], [6.429, 5.268, 15.773], [0.295, 0.471, 7.836], [0.075, 1.64, 13.232], [10.304, 8.426, 5.892], [3.835, 4.485, 12.19], [1.853, 0.997, 5.796], [0.636, 8.438, 11.411], [7.408, 8.334, 12.832], [2.499, 2.1, 15.332], [1.15, 4.095, 12.412], [10.402, 2.994, 12.409], [9.912, 2.078, 5.91], [6.963, 6.157, 5.853], [6.695, 3.368, 10.59], [0.929, 4.544, 9.106], [3.625, 4.202, 5.955], [1.872, 6.428, 7.354], [2.034, 8.89, 12.192], [7.689, 8.652, 9.123], [3.812, 8.896, 10.232], [5.978, 4.415, 9.602], [0.557, 9.304, 9.996], [3.558, 1.579, 7.724], [3.666, 2.724, 5.265], [2.827, 2.882, 13.891], [4.85, 9.73, 9.329], [1.031, 1.536, 15.721], [4.324, 0.111, 5.65], [2.386, 6.914, 5.87], [5.187, 4.408, 6.322], [7.48, 7.823, 7.756], [8.367, 9.147, 11.879], [4.714, 9.126, 6.195], [2.556, 3.998, 7.178], [9.94, 9.017, 12.389], [6.596, 6.269, 14.495], [2.535, 4.358, 13.219], [4.497, 9.635, 12.736], [6.7, 4.818, 6.699], [1.29, 4.928, 7.59], [8.221, 6.37, 14.452], [8.718, 9.889, 8.757], [6.409, 5.744, 23.747], [1.159, 8.498, 21.986], [4.678, 6.02, 19.669], [1.15, 5.771, 21.795], [2.757, 8.204, 16.318], [10.158, 6.945, 16.522], [6.475, 7.172, 19.948], [4.662, 8.5, 21.975], [4.661, 0.525, 21.79], [6.409, 0.494, 23.742], [4.76, 9.906, 18.131], [2.906, 5.746, 23.741], [9.911, 9.618, 22.284], [8.157, 1.781, 23.379], [6.515, 1.873, 20.02], [8.158, 7.03, 23.377], [1.058, 5.75, 19.683], [6.344, 4.637, 20.139], [10.053, 7.093, 19.309], [4.659, 1.783, 23.373], [4.657, 3.249, 21.984], [4.7, 0.753, 19.661], [6.389, 9.87, 20.131], [9.908, 8.183, 23.811], [2.987, 9.802, 20.107], [8.261, 6.101, 19.67], [6.406, 8.186, 23.798], [3.082, 8.678, 18.239], [4.658, 7.035, 23.368], [4.636, 4.742, 18.111], [6.406, 2.935, 23.808], [2.69, 7.009, 19.328], [1.154, 3.246, 21.984], [9.906, 5.741, 23.747], [8.164, 8.495, 21.986], [8.288, 0.776, 19.563], [9.904, 4.365, 22.277], [9.905, 2.933, 23.804], [9.934, 9.746, 15.935], [8.062, 4.778, 18.179], [6.434, 8.62, 18.525], [2.905, 4.366, 22.277], [9.838, 9.879, 20.191], [2.912, 8.185, 23.798], [1.064, 0.39, 19.695], [9.912, 0.493, 23.756], [8.664, 5.653, 16.34], [3.001, 4.615, 20.159], [2.906, 2.934, 23.804], [2.912, 9.618, 22.273], [8.164, 0.519, 21.799], [4.66, 5.77, 21.791], [6.392, 0.64, 14.249], [1.157, 1.782, 23.376], [2.913, 0.494, 23.74], [1.184, 4.346, 18.271], [2.669, 1.722, 19.448], [8.009, 2.166, 17.984], [3.023, 3.387, 18.402], [6.408, 4.367, 22.278], [8.155, 3.242, 21.984], [1.155, 7.032, 23.375], [7.917, 7.335, 17.761], [4.807, 2.217, 18.239], [8.156, 5.77, 21.795], [9.741, 8.581, 17.572], [4.806, 7.386, 18.047], [9.814, 4.648, 20.168], [1.154, 0.523, 21.795], [5.651, 7.533, 14.869], [6.415, 9.618, 22.273], [6.47, 3.299, 18.588], [7.854, 1.579, 9.83], [10.2, 2.712, 10.757], [2.632, 5.524, 14.289], [8.008, 0.158, 11.573], [6.086, 9.2, 13.93], [9.5, 3.86, 16.184], [10.166, 1.736, 19.255], [8.946, 5.984, 12.078], [9.244, 1.813, 15.14], [8.091, 9.842, 18.128], [1.14, 9.502, 18.154], [9.135, 3.784, 13.013], [3.964, 6.12, 16.039], [4.855, 1.425, 13.159], [1.455, 9.656, 14.96], [3.337, 0.744, 14.968], [4.036, 7.115, 12.155], [3.003, 3.194, 16.402], [9.766, 3.416, 18.243]]}, "structure_after_r2SCAN": {"cell_angstrom": [10.5, 10.5, 29.0], "elements": "O O Si O O O O Si O O O Si O O O Si O Si Si O O O O O O O Si O Si Si O O O Si O O Si O Si O Si O O O O Si O O Si O Si O O O O Si O O Si O O Si Si O O Si Si O Si Si O O O O Hf O O O O O O O O O Hf Hf O Hf Hf O O Hf O Hf O O O Hf O Hf Hf O O O O O O Hf Hf O O O Hf Hf O O Hf O Hf O O Hf O O O Hf O O O O Hf Hf O Hf O O O Hf O O O O Hf Hf La O O O Mg O O La La O O O La La La O O O Mg", "tags": "1000100110000110010010110010011010101111100110011111001110000100111100112212111222122212111221121121212122212211121212112222122111122211211121211111111111111111111", "positions_angstrom": [[6.4, 9.346, 9.723], [10.329, 9.98, 5.414], [3.38, 1.358, 6.117], [6.757, 5.049, 8.311], [0.693, 6.889, 11.281], [6.169, 8.656, 5.614], [4.841, 9.188, 7.796], [3.646, 8.804, 11.812], [5.44, 5.322, 13.096], [3.032, 5.545, 5.189], [8.821, 7.913, 5.49], [7.364, 7.682, 6.157], [7.902, 3.769, 6.342], [8.414, 8.012, 10.484], [4.795, 0.853, 9.761], [0.332, 0.782, 6.232], [10.494, 8.426, 7.522], [4.886, 2.028, 8.551], [10.331, 9.633, 8.611], [9.469, 2.91, 8.338], [9.078, 4.841, 10.201], [4.723, 3.605, 8.938], [5.382, 5.72, 10.444], [6.347, 1.758, 7.981], [10.488, 4.592, 6.634], [1.016, 7.548, 5.223], [10.091, 3.781, 9.622], [3.54, 8.05, 5.851], [9.413, 3.357, 6.777], [4.521, 5.777, 11.806], [6.156, 5.249, 15.685], [0.295, 0.471, 7.836], [0.225, 1.351, 13.082], [10.304, 8.426, 5.892], [3.296, 4.714, 11.735], [1.853, 0.997, 5.796], [0.727, 8.458, 11.372], [7.45, 8.4, 12.864], [2.292, 2.442, 15.138], [0.718, 4.098, 12.329], [10.262, 2.678, 12.326], [9.912, 2.078, 5.91], [6.963, 6.157, 5.853], [6.658, 3.39, 10.589], [0.941, 4.499, 9.103], [3.625, 4.202, 5.955], [1.872, 6.428, 7.354], [2.056, 9.054, 12.165], [7.711, 8.616, 9.141], [3.803, 9.014, 10.211], [5.953, 4.436, 9.6], [0.582, 9.324, 9.983], [3.558, 1.579, 7.724], [3.666, 2.724, 5.265], [2.64, 3.082, 13.613], [4.893, 9.765, 9.308], [0.855, 1.886, 15.611], [4.324, 0.111, 5.65], [2.386, 6.914, 5.87], [5.187, 4.408, 6.322], [7.48, 7.823, 7.756], [8.428, 9.097, 11.862], [4.714, 9.126, 6.195], [2.556, 3.998, 7.178], [10.002, 8.9, 12.383], [6.235, 6.106, 14.306], [2.188, 4.502, 12.923], [4.532, 9.803, 12.703], [6.7, 4.818, 6.699], [1.29, 4.928, 7.59], [7.852, 6.083, 14.075], [8.721, 9.867, 8.767], [6.085, 6.059, 23.397], [0.835, 8.813, 21.636], [4.363, 6.32, 19.33], [0.827, 6.085, 21.445], [2.444, 8.45, 15.97], [9.763, 7.245, 16.091], [6.148, 7.478, 19.643], [4.339, 8.814, 21.624], [4.338, 0.839, 21.44], [6.086, 0.808, 23.392], [4.441, 10.197, 17.785], [2.583, 6.06, 23.391], [9.588, 9.932, 21.934], [7.834, 2.096, 23.029], [6.204, 2.189, 19.633], [7.834, 7.344, 23.026], [0.748, 6.055, 19.349], [6.028, 4.938, 19.776], [9.746, 7.372, 18.944], [4.335, 2.097, 23.023], [4.334, 3.563, 21.634], [4.364, 1.043, 19.295], [6.079, 10.186, 19.775], [9.585, 8.497, 23.461], [2.66, 10.101, 19.751], [7.933, 6.389, 19.339], [6.083, 8.5, 23.448], [2.762, 8.965, 17.866], [4.335, 7.349, 23.018], [4.299, 5.042, 17.801], [6.083, 3.25, 23.458], [2.364, 7.299, 18.964], [0.831, 3.56, 21.633], [9.582, 6.055, 23.397], [7.841, 8.809, 21.636], [7.942, 1.044, 19.186], [9.58, 4.679, 21.926], [9.582, 3.248, 23.454], [9.594, 10.097, 15.647], [7.806, 5.001, 17.914], [6.108, 8.89, 18.193], [2.582, 4.681, 21.926], [9.505, 10.173, 19.842], [2.588, 8.499, 23.448], [0.736, 0.66, 19.334], [9.588, 0.807, 23.406], [8.355, 5.824, 16.073], [2.676, 4.908, 19.824], [2.582, 3.249, 23.454], [2.588, 9.932, 21.923], [7.841, 0.834, 21.448], [4.336, 6.084, 21.441], [6.49, 0.739, 14.302], [0.833, 2.096, 23.026], [2.59, 0.808, 23.39], [0.88, 4.659, 17.933], [2.329, 2.009, 19.088], [7.648, 2.391, 17.545], [2.701, 3.699, 18.092], [6.085, 4.681, 21.928], [7.832, 3.556, 21.634], [0.832, 7.346, 23.025], [7.589, 7.569, 17.476], [4.465, 2.51, 17.885], [7.832, 6.084, 21.445], [9.411, 8.833, 17.219], [4.483, 7.674, 17.721], [9.519, 4.949, 19.839], [0.83, 0.838, 21.445], [5.458, 7.498, 14.616], [6.092, 9.932, 21.923], [6.144, 3.596, 18.195], [7.789, 1.572, 9.822], [10.193, 2.504, 10.666], [2.209, 5.704, 13.948], [8.166, 0.113, 11.491], [6.104, 9.252, 13.88], [9.244, 4.104, 15.934], [9.822, 1.999, 18.875], [9.296, 5.851, 12.155], [8.848, 1.916, 15.044], [7.768, 10.095, 17.767], [0.803, 9.75, 17.813], [8.908, 3.248, 12.984], [3.527, 6.352, 15.726], [4.857, 1.603, 13.297], [1.123, 10.105, 14.604], [3.206, 1.095, 14.927], [4.012, 7.266, 12.092], [2.782, 3.683, 16.061], [9.505, 3.714, 17.952]]}, "run_times": ["melt and quench of 2 cells with the learned potential PET-MAD, 64 runs (163 atoms): 2,056 to 5,463 s each on 4 vCPUs (AMD EPYC, Intel Xeon).", "r²SCAN relaxation, 126 runs (163 atoms): 130 to 1,142 s each on 16 vCPUs (AMD EPYC, Intel Xeon).", "HSE06 single point, 4 runs (163 atoms): 418 to 1,018 s each on 16 vCPUs (AMD EPYC, Intel Xeon)."]}